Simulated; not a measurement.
{"formula": "Na2Mg(CO3)2", "space_group": "R-3", "property": "relaxed structure and ground state", "method": {"name": "rev-vdW-DF2", "program": "VASP 6.6.1", "in_general": "The crystal is relaxed with density functional theory in VASP, a plane-wave PAW code, using rev-vdW-DF2, a nonlocal van der Waals functional, with spin. DFT starts from a learned potential's guess (PET-MAD or PET-OMat) where that lies near the starting structure, and from the starting structure too where the guess goes far. A few collinear magnetic orders are tried wherever a moment survives, and the relaxation keeps the starting symmetry unless such an order lowers it. All this is at 0 K, for perfectly ordered crystals, without zero-point energy, spin–orbit coupling or a Hubbard U. VASP gives the energies, forces and stresses, and our own optimiser moves the atoms and the cell, with the stress corrected for the finite cutoff."}, "structure": {"cell": {"a": 4.956, "c": 16.333}, "sites": [["Na", "6c", 0, 0, 0.1982], ["Mg", "3a", 0, 0, 0], ["C", "6c", 0, 0, 0.4095], ["O", "18f", 0.0434, 0.4488, 0.2558]], "relaxed_in": "rev-vdW-DF2", "starting_structure": "a measured one from the Crystallography Open Database", "before_relaxation": {"space_group": "R-3", "cell": {"a": 4.942, "c": 16.406}, "sites": [["Na", "6c", 0, 0, 0.196], ["Mg", "3a", 0, 0, 0], ["C", "6c", 0, 0, 0.41], ["O", "18f", 0.0403, 0.4657, 0.2567]]}}, "values": {"volume_Å3_per_atom": 10.53, "density_g_per_cm3": 2.73, "formation_energy_eV_per_atom": -1.996, "band_gap_eV": 4.49, "least_direct_gap_eV": 4.63, "magnetic_order": "none"}, "measured": ["Measured at an unlisted temperature: a = 4.942 Å and c = 16.406 Å (American Mineralogist 58, 211, 1973; COD 9000298). The relaxed volume is 0.1% larger. In the measured cell, the relaxed fractional coordinates put every atom within 0.10 Å of its measured place."], "notes_on_the_results": {"notes": ["Relaxed Na₂Mg(CO₃)₂: space group R-3, 11 atoms in the primitive cell, 10.53 Å³ per atom, 2.73 g/cm³", "Neighbours: Na has 6 O (3 at 2.32 and 3 at 2.57 Å) [3 more O at 3.00 Å]. Mg has 6 O at 2.09 Å [MgO₆ octahedron, angles 87 to 93°]. C has 3 O at 1.30 Å. O has 1 C at 1.30 Å, 1 Mg at 2.09 Å and 2 Na at 2.32 and 2.57 Å. The shortest Na–Na distance is 3.04 Å and Na–Mg 3.24 Å.", "Formation energy: −1.996 eV per atom, from bcc Na (space group Im-3m), hcp Mg (space group P6_3/mmc), graphite (space group P6_3/mmc) and O₂ molecules.", "Magnetism: no moments survive from a start with parallel spins.", "Band gap (rev-vdW-DF2): 4.49 eV, indirect, from the zone-boundary point k = (0.5, 0, 0.5) to Γ. The least direct gap is 4.63 eV, at Γ. Here k is in the reciprocal axes of the conventional cell."]}, "run_times": {"this_calculation": ["VASP, rev-vdW-DF2 single point, 2 runs (11 atoms): 26 s (50 k-points, spin-polarised, light settings) and 59 s (196 k-points) on 16 vCPUs (AMD EPYC).", "The learned potential PET-OMat, finite-difference Hessian to precondition DFT's relaxation (11 atoms): 8 s on 4 vCPUs (Intel Xeon).", "VASP, rev-vdW-DF2 relaxation (11 atoms, 50 k-points, 4 steps): 61 s on 16 vCPUs (AMD EPYC).", "VASP, rev-vdW-DF2 single point with band energies (11 atoms, 81 k-points, bands at 170 k-points): 61 s on 16 vCPUs (AMD EPYC).", "Together these used 56 vCPU-minutes."]}}